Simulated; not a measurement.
{"formula": "NaAlSi3O8", "space_group": "P-1", "property": "spin–orbit splittings at the band edges", "method": {"name": "r²SCAN with spin–orbit coupling", "program": "dft", "known_error": "In our tests on 11 semiconductors with no atom heavier than tellurium, r²SCAN's split-off energies were typically 5% under the measured ones (in Carrier and Wei, arXiv:cond-mat/0403409), while its gaps are usually too narrow, and its spin splittings have had only one test against measurement (Sakano et al., arXiv:1205.3005)."}, "notes": ["The bands, and so the gap, were made self-consistent with spin–orbit coupling, with no atom moved.", "The crystal has an inversion, which with time reversal keeps every level twofold, so no band's spins are split.", "Coordinates of k are in the reciprocal axes of the conventional cell.", "The remaining notes are on the crystal's structure and ground state.", "The gap in r²SCAN is typically 20 to 30% too narrow, by our tests."], "values": {"r²SCAN_gap_without_the_coupling_eV": 5.73, "r²SCAN_gap_with_the_coupling_eV": 5.73, "valence_top_at": "zone-boundary point k = (0.5, 0, −0.5)", "conduction_bottom_at": "Γ", "valence_spin_splitting_meV": 0, "valence_spin_splitting_coefficient_α_eV_Å": 0, "conduction_spin_splitting_meV": 0, "conduction_spin_splitting_coefficient_α_eV_Å": 0}, "structure": {"cell": {"a": 7.174, "b": 7.429, "c": 7.714, "alpha": 115.16, "beta": 107.47, "gamma": 100.48}, "sites": [["Na", "2i", 0.1448, 0.2747, 0.2521], ["Al", "2i", 0.2077, 0.842, 0.1764], ["Si", "2i", 0.237, 0.1823, 0.8252], ["Si", "2i", 0.3123, 0.5807, 0.7996], ["Si", "2i", 0.3595, 0.7965, 0.5599], ["O", "2i", 0.0338, 0.1225, 0.8656], ["O", "2i", 0.1898, 0.7063, 0.9198], ["O", "2i", 0.2245, 0.3288, 0.7176], ["O", "2i", 0.2599, 0.9683, 0.6704], ["O", "2i", 0.2679, 0.7081, 0.3108], ["O", "2i", 0.278, 0.5902, 0.5848], ["O", "2i", 0.3892, 0.1025, 0.3198], ["O", "2i", 0.4376, 0.317, 0.0538]], "relaxed_in": "r²SCAN", "starting_structure": "a measured one from the Crystallography Open Database"}, "ground_state": {"method": "r²SCAN", "program": "dft", "energy_above_hull_meV_per_atom": 0, "magnetic_order": "none"}, "notes_on_the_results": {"notes": ["Without the coupling, neither edge is a threefold level that lies clear of the other bands, so no split-off energy is given."]}, "run_times": {"this_property": ["r²SCAN+SOC single point with band energies (26 atoms, 36 k-points, with a search for the band edges over many further k-points): 21 s on 16 vCPUs (AMD EPYC)."]}}